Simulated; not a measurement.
{"formula": "Zn4SeS3", "space_group": "P-43m", "property": "a dopant's or impurity's charge states, levels and formation energy", "of": {"defect": "interstitial K"}, "series": ["Guests between the atoms in Zn4SeS3 (P-43m)", "K between the atoms in different crystals"], "results": {"r²SCAN": {"method": {"name": "r²SCAN supercell at one k-point, searched from several starting structures in PBEsol, corrected for its size, and set against HSE06's band edges, with the energies of the states that are stable or nearly so from a larger supercell of 96 atoms", "program": "VASP 6.6.1 for the supercells and the alignment of the band edges, and our DFT code for the host's permittivities, gap in HSE06 and competing phases, with our own scripts for the search, the relaxations and the size correction", "known_error": "As it's run here, against 10 measured levels of interstitials (all in Si or Ge), this method was 0.08 eV off on average, or 7% of the gap (18% at worst), where guessing mid-gap is 27% off. Any that it didn't find in the gap (2) count as at its edge. That passed our mark. The tests of the method as it's run here weren't blind: the calculation, and our rules for which values count, were refined after results on those cases had been seen, though nothing was fitted to them. Formation energies were checked only for 8 interstitial 3d metals in Si, and were 0.43 eV (16%) from measured ones on average, and mostly too low.", "formation_energies": "They are VASP's, all shifted by under 0.01 eV, which is our DFT code's difference from it on single points at a charge of +1, each with its own elements. That is because VASP's PAW files here are lighter."}, "values": {"host_band_gap_in_HSE06_eV": 3.03, "stable_charges": [1], "further_charges_may_be_stable": true, "transition_levels": [], "formation_energy_with_fermi_level_at_valence_band_top_eV": {"+1": 1.75}, "formation_energy_with_fermi_level_in_mid_gap_eV": 3.26, "growth_for_these_energies": {"favours_the_defect": "most", "chemical_potentials_from_elements_at_0_K_eV": {"K": -1.4}, "in_equilibrium_with": ["the phases into which the crystal would decompose, in its place", "solid KZn₁₃ from the Materials Project", "solid ZnSe from the Materials Project", "solid K₂Zn₃Se₄ from the Materials Project"]}}, "bader_charges": {"method": "Bader's partition of r²SCAN's density in our DFT code, on VASP's structures and spins, in units of e. They are usually much smaller than formal charges.", "by_the_cell's_charge": {"+1": {"guest": 0.66, "nearest_neighbours": [{"element": "Zn", "count": 4, "mean_charge": 0.91, "in_the_perfect_crystal": 0.93}, {"element": "Se", "count": 2, "mean_charge": -0.86, "in_the_perfect_crystal": -0.84}, {"element": "S", "count": 4, "mean_charge": -0.98, "in_the_perfect_crystal": -0.97}]}, "−1": {"guest": 0.71, "nearest_neighbours": [{"element": "Zn", "count": 4, "mean_charge": 0.74, "in_the_perfect_crystal": 0.93}, {"element": "Se", "count": 2, "mean_charge": -0.9, "in_the_perfect_crystal": -0.84}, {"element": "S", "count": 4, "mean_charge": -1.02, "in_the_perfect_crystal": -0.97}]}}}, "second_code": {"method": "Our DFT code repeated the stable states in r²SCAN as single points on VASP's structures and spins, with its own PAW files and its own energies of the elements. It then searched each for a lower electronic state, with the spin free and the atoms held. The structures, the band edges, any change in a larger supercell and any hydrogen-like estimate are taken from the first calculation, so those aren't checked.", "formation_energy_from_the_elements_in_mid_gap": {"VASP_eV": 1.86, "dft_eV": 1.86, "difference_as_percent": 0.1}, "search_by_charge": {"+1": "It found no state more than 0.05 eV lower.", "−1": "It found no state more than 0.05 eV lower."}}}, "HSE06": {"method": {"name": "HSE06 supercell at one k-point, with the atoms relaxed from where r²SCAN left them after a search in PBEsol, and corrected for its size, with r²SCAN's changes of energy in a larger supercell of 96 atoms", "program": "Our DFT code, after the semilocal runs in VASP 6.6.1, with our own scripts for the search, the relaxations and the size correction", "known_error": "As it's run here, against 9 measured levels of interstitials (all in Si or Ge), this method was 0.13 eV off on average, or 12% of the gap (28% at worst), where guessing mid-gap is 26% off. Any that it didn't find in the gap (2) count as at its edge. That missed our pass mark, since it lacked over a fifth of the levels. It gave no value for 1 more. The tests of the method as it's run here weren't blind: the calculation, and our rules for which values count, were refined after results on those cases had been seen, though nothing was fitted to them."}, "values": {"host_band_gap_eV": 3.03, "stable_charges": [1], "further_charges_may_be_stable": true, "transition_levels": []}}, "DD-RSH-CAM": {"method": {"name": "DD-RSH-CAM supercell at one k-point, with the atoms relaxed from where r²SCAN left them after a search in PBEsol, and corrected for its size, with r²SCAN's changes of energy in a larger supercell of 96 atoms", "program": "Our DFT code, after the semilocal runs in VASP 6.6.1, with our own scripts for the search, the relaxations and the size correction", "known_error": "As it's run here, against 9 measured levels of interstitials (all in Si or Ge), this method was 0.23 eV off on average, or 20% of the gap (54% at worst), and mostly too high, where guessing mid-gap is 26% off. Any that it didn't find in the gap (2) count as at its edge. That missed our pass mark, since it lacked over a fifth of the levels. It gave no value for 1 more. The tests of the method as it's run here weren't blind: the calculation, and our rules for which values count, were refined after results on those cases had been seen, though nothing was fitted to them."}, "values": {"stable_charges": null, "transition_levels": null}}}, "agreement": "The functionals r²SCAN and HSE06 agree that this defect can turn positive (a donor level), and that it is stable at a charge of +1. A level counts here however deep it is, and needn't dope the crystal. Further charges may be stable in each. The defect has no settled list of charges in DD-RSH-CAM. Levels that aren't settled in DD-RSH-CAM are left out of this comparison, and may differ more. These results aren't independent: the hybrids start from r²SCAN's structures and spins, or from each other's, and try no other charge, and r²SCAN takes HSE06's band edges.", "formation_energy_from_the_elements_in_mid_gap": {"about": "The guest comes from its element at 0 K, and any atom that it replaces returns to its own, so no compound limits their chemical potentials. The Fermi level is in the middle of HSE06's gap, and each method has its own lowest charge there. The elements have r²SCAN's structures and magnetic orders in each method, but for weak moments and moves worth under 0.05 eV, and any change that r²SCAN found in a larger supercell is added in each. Unless it's noted otherwise, the r²SCAN and rev-vdW-DF2 values are VASP's, shifted by our DFT code's difference from it on single points in r²SCAN. The HSE06 value comes from the same code and supercells as its levels, with no dispersion forces. The rev-vdW-DF2 value comes from single points in VASP on r²SCAN's structures and spins, at each charge within 0.5 eV of the lowest in r²SCAN. HSE06's and rev-vdW-DF2's formation energies haven't been checked against measurements.", "r²SCAN": {"program": "VASP, shifted towards our DFT code", "charge": 1, "energy_eV": 1.86}, "HSE06": {"program": "our DFT code", "charge": 1, "energy_eV": 2.14, "by_charge_with_fermi_level_at_valence_band_top_eV": {"+1": 0.63}}, "rev-vdW-DF2": {"program": "VASP, shifted towards our DFT code", "charge": 1, "energy_eV": 1.77}, "agreement": {"on_the_sign": "they agree", "spread_eV": 0.37, "spread_as_percent_of_the_mean_size": 19}}, "explaining_quantities": {"about": "These are for the first supercell, and the charges that came out stable, except those whose energy is only an estimate. Each functional relaxes from the last one's structure, and stops once it's predicted to gain under 8 meV more (16 in r²SCAN, after its first step), so distances may be a few hundredths of an Å off its own minimum, or still the last one's. One k-point can split bonds that should be equal, by as much as 6% for a soft centre in a narrow gap, and so a splitting of that size doesn't show a real distortion. A guest's move off its site may be false too. Orbitals are Kohn–Sham ones at the supercell's one k-point, which misses the band edges, and count from that functional's own valence-band top with no correction for the cell's charge, so they aren't transition levels. The nearest atoms needn't all be bonded.", "host_band_edges_on_r²SCAN's_structure_with_the_mean_potentials_aligned": {"r²SCAN": {"valence_band_top_eV": 0.0, "conduction_band_bottom_eV": 2.4}, "HSE06": {"valence_band_top_eV": -0.42, "conduction_band_bottom_eV": 2.62}}, "host_static_permittivity_in_r²SCAN_principal_values": [8.8, 8.8, 8.8], "r²SCAN": {"moments_and_shares": "within VASP's atomic spheres", "by_charge": {"+1": {"no_atom_moved_in_this_functional": true, "nearest_atoms_Å": {"Zn": [2.69, 2.7, 2.7, 2.7], "S": [2.78, 2.78, 2.79, 2.8], "Se": [2.84, 2.84]}, "largest_move_of_a_host_atom_Å": 0.32, "the_cell's_moment_μB": 0, "highest_filled_orbital": {"eV": -0.52, "percent_on_the_guest": 0}, "lowest_empty_orbital": {"eV": 3.37, "percent_on_the_guest": 0}}, "-1": {"is_settled": false, "nearest_atoms_Å": {"S": [2.78, 2.88, 3.14, 3.3], "Zn": [2.8, 2.92, 3.0, 3.01], "Se": [2.8, 3.09]}, "largest_move_of_a_host_atom_Å": 1.6, "the_cell's_moment_μB": 0, "highest_filled_orbital": {"eV": 1.41, "percent_on_the_guest": 2}, "lowest_empty_orbital": {"eV": 3.64, "percent_on_the_guest": 1}}}}, "HSE06": {"moments_and_shares": "Hirshfeld's and Voronoi's, in our DFT code", "by_charge": {"+1": {"no_atom_moved_in_this_functional": true, "nearest_atoms_Å": {"Zn": [2.69, 2.7, 2.7, 2.7], "S": [2.78, 2.78, 2.79, 2.8], "Se": [2.84, 2.84]}, "largest_move_of_a_host_atom_Å": 0.32, "the_cell's_moment_μB": 0, "highest_filled_orbital": {"eV": -0.54, "percent_on_the_guest": 1}, "lowest_empty_orbital": {"eV": 4.08, "percent_on_the_guest": 0}}, "-1": {"is_settled": false, "nearest_atoms_Å": {"S": [2.78, 2.9, 3.13, 3.29], "Zn": [2.79, 2.91, 2.99, 3.01], "Se": [2.8, 3.08]}, "largest_move_of_a_host_atom_Å": 1.56, "the_cell's_moment_μB": 0, "highest_filled_orbital": {"eV": 1.64, "percent_on_the_guest": 2}, "lowest_empty_orbital": {"eV": 4.34, "percent_on_the_guest": 1}}}}}, "structure": {"host": {"relaxed_in": "r²SCAN", "relaxed_by": "our DFT code", "cell": {"a": 5.459}, "sites": [["Zn", "4e", 0.2564, 0.2564, 0.2564], ["Se", "1a", 0, 0, 0], ["S", "3c", 0, 0.5, 0.5]], "starting_structure": "an ordered model of a disordered alloy, made by putting other elements into a structure from the Materials Project or the Crystallography Open Database and relaxing it with the learned potential PET-OMat"}, "defect_in_r²SCAN": {"supercell_vectors_Å": [[-5.459, -5.459, 5.459], [-5.459, 5.459, 5.459], [-5.459, 0.0, -10.918]], "the_16_nearest_atoms_from_the_guest_by_charge_Å": {"+1": [["Zn", 1.52, 1.57, -1.57], ["Zn", -1.52, 1.59, 1.56], ["Zn", -1.56, -1.56, -1.55], ["Zn", 1.55, -1.53, 1.59], ["S", 0.0, -2.78, 0.0], ["S", -0.03, 0.03, -2.78], ["S", 0.03, 0.03, 2.79], ["S", 0.0, 2.8, 0.0], ["Se", -2.84, 0.03, -0.01], ["Se", 2.84, 0.03, 0.02], ["Zn", 1.29, -1.37, -4.08], ["Zn", -1.29, -1.37, 4.09], ["Zn", 1.35, 4.07, 1.41], ["Zn", -1.36, 4.08, -1.41], ["Zn", 1.3, -4.1, -1.38], ["Zn", -1.3, -4.11, 1.38]], "-1, not settled": [["S", 0.78, -0.94, 2.5], ["Zn", -0.29, 2.33, 1.51], ["Se", -2.66, -0.42, -0.75], ["S", 0.52, 2.71, -0.86], ["Zn", 1.9, -2.05, 0.85], ["Zn", 1.76, 1.16, -2.14], ["Zn", -1.2, -1.79, -2.1], ["Se", 3.03, -0.3, -0.55], ["S", 0.35, -3.05, -0.68], ["S", 0.27, -0.29, -3.27], ["Zn", 1.27, 1.3, 3.01], ["Zn", -0.98, -1.87, 3.52], ["S", -2.55, 2.59, 2.13], ["Zn", 1.85, 3.83, 0.77], ["Zn", -3.87, -1.76, 0.77], ["S", -2.34, -3.03, 2.03]]}}}, "notes": {"on all the methods": ["Charges from +1 to −3 were calculated, in a supercell of 48 atoms whose images lie 9.5 Å apart. There, at one mean-value k-point, away from Γ, VASP relaxed 107 defect structures with PBEsol, and then, with r²SCAN, the best at each charge that the defect held. A relaxation stops, often at its first step in the second functional, once it is predicted to gain under 4 meV more in the first or 8 meV in the second (16 after its first step), and that gain is counted. One that runs out of steps may have up to 50 meV left. The size correction (after Kumagai and Oba) uses a static permittivity of 8.8. Of the structures in PBEsol, 72 began from random places, at charges of +1, 0 and −1. An earlier best structure at each such charge was also relaxed further in PBEsol, towards a tolerance of 0.2 meV. Where PBEsol left other forms near the best there, the lowest few were relaxed in r²SCAN too. Last, seven in PBEsol began from the best structure of a nearby charge. That stage, with its finds carried to nearby charges, lowered the first supercell's own state by 0.09 eV at 0. Since the first supercell's size can decide between close structures, two more of them, at charges of +1 and −1, were relaxed in r²SCAN in a larger one too. No clearly lower state came of that.", "Only its likeliest places and some random ones were calculated, so a lower one may have been missed.", "A guest that takes a host atom's site, and leaves that atom between the others, can count as this defect too, but the search often misses such forms. The values aren't compared with those of the two as separate defects, which may cost less.", "Every value leaves out spin–orbit coupling, which in r²SCAN narrows the host's gap by 0.05 eV (2%).", "The host was relaxed with its symmetry kept. On a coarser k-mesh that both codes took, VASP's gap with the supercell's PAW files differs from our DFT code's in HSE06 by −0.020 eV (−0.7%), and in DD-RSH-CAM by −0.018 eV (−0.5%).", "DD-RSH-CAM's share of exact exchange comes from the electronic permittivity in r²SCAN, and wasn't made self-consistent. Fitted to the screening in the random-phase approximation on r²SCAN's bands, its inverse range is 1.28 Å⁻¹.", "The search can still miss a lower structure. In 91 settled defects of a random sample, twelve further random starting structures at each charge that they held lowered the least energy at some Fermi level by over 0.1 eV in 11, in r²SCAN's first supercell. The median of those falls was 0.4 eV (17% of the gap), and the largest 1.9 eV. Counting unstable charges too, 27 of 424 states fell by over 0.1 eV. This record's search had one more round than was tested there, and how often that still misses a structure wasn't measured.", "At a charge of 0, the search's last stage replaced its earlier state, for a gain of under 0.5 eV. That earlier state could still be the lower in a larger supercell or a hybrid.", "To scale any error here, 0.1 eV is 3.3% of this crystal's gap in HSE06. The tests and other runs of ours that the methods' notes cite mostly used earlier builds of the programs."], "on r²SCAN": ["Aligned by the mean electrostatic potential, HSE06's valence-band top lies 0.42 eV below r²SCAN's, and its conduction-band bottom 0.22 eV above r²SCAN's, whose gap is 2.40 eV with the supercell's settings. Unless it is said below, a deep level stays put while those edges move, so its depth changes by that edge's shift.", "With r²SCAN, VASP also relaxed the states that are stable or nearly so in a larger supercell, of 96 atoms whose images lie 13.4 Å apart, and corrected them likewise. That changed their energies by 0.00 eV at +1, −0.03 eV at 0, −0.03 eV at 0 with the electron trapped and +0.01 eV at −1. The results include those changes, while the structures and the relaxation that follows a capture are the first cell's. Any other charge takes the change of the nearest one that was repeated without a trapped carrier. Counting from the valence-band top, the first cell alone gave (+1/−1) at 2.71 eV. Not all of that is settled.", "At a charge of +1, it has 4 Zn at 2.70 Å, 4 S at 2.79 Å and 2 Se at 2.84 Å. At a charge of −1, it has 4 S at 2.78 to 3.30 Å, 4 Zn at 2.80 to 3.01 Å and 2 Se at 2.80 to 3.09 Å, and one Zn atom has moved 1.6 Å away from it.", "These energies put the crystal 8 meV per atom above its competing phases of other formulas, which is within the functional's error, so it is taken as level with them, which narrows the chemical potentials' range or fixes them. From its element at 0 K, whatever else that would form, it costs 1.40 eV less.", "The following capture's numbers are only for information, and aren't settled, since the energy of one of its two charges isn't. At a charge of 0 the defect can capture a hole from the valence-band top, which frees 2.77 eV. The atoms then move, by 12.1 amu^½ Å in mass-weighted distance, and give 1.11 eV to phonons, so the emission peaks at 1.66 eV. Of that relaxation, 0.11 eV is the correction for the cell's size, mostly for the ions' polarisation beyond it. The motion and its forces are only those within the cell. By the forces that set off that motion, the phonons' mean energy is 20 meV, and so the Huang–Rhys factor is 55. That makes the band 0.35 eV wide at half its height in the cold, and 0.58 eV at 300 K. The two states' parabolas cross 0.62 eV up, which is the classical barrier to capture without light. Any error in HSE06's gap passes into these energies. This capture is at the level (+1/0), 2.77 eV above the valence-band top and 0.27 eV below the conduction-band bottom. That isn't among the levels above, since the state at a charge of 0 misses being stable by 0.06 eV where it comes nearest. In that state the electron traps itself. 38% of its orbital is on one Zn, with 26% in all on three S nearby. The Zn's 3 bonds to S, of 2.23 to 2.50 Å, lengthen by between 0.05 and 0.16 Å, its bond to Se, of 2.58 Å, lengthens by 1.62 Å, and its bond to K, of 2.69 Å, lengthens by 0.16 Å. The Zn moves 1.36 Å relative to those neighbours.", "At a charge of −3 at least one starting structure didn't settle, or moved atoms too far out for this cell, and is left out. At a charge of −1 the defect has more electrons than its kind usually holds. The extra electrons may be trapped on the host's atoms beside it, and no run shows whether they would be lower if trapped far away.", "A charge more negative than 0 would be unusual for this defect, and isn't counted. Whether a charge more negative than +1 is stable isn't known, since that turns on an energy that this method can't give.", "These numbers aren't settled, and are only for information. With the Fermi level at the valence-band top, the formation energy came out at 4.51 eV at a charge of 0, 7.17 eV at −1, 11.31 eV at −2 and 14.53 eV at −3. Counted from the valence-band top, the runs put the level (+1/−1) at 2.71 eV.", "HSE06 often makes so wide a gap too narrow, by a few tenths of an eV or, in the widest, by over 2 eV, so levels may lie further from one edge or both than is given, and one just inside the true gap may be missed. The edges' error also passes into the formation energies of charged states, and of those with a shallow or localised carrier.", "The chemical potentials rest on energies at 0 K in r²SCAN, by our DFT code, of the elements, the host and any competing phases, each relaxed within its symmetry and searched for lower magnetic states in small cells. Those phases were picked from lists of known and predicted crystals by earlier calculations and learned potentials' estimates, so one may have been missed. Unmeasured cells that seem to be only the host with a little of the guest weren't counted.", "The potentials depend on a compound of which our lists have no measured structure. If it isn't really so stable, the defect would usually cost less.", "Only the nearest neighbours are listed, so longer bonds may be left out."], "on HSE06": ["Our DFT code then relaxed the perfect cell and six of the defect's structures in HSE06, on the same lattice. The perfect cell's atoms hardly moved. The valence-band top and the gap of 3.03 eV are HSE06's by our DFT code for the crystal's own cell, whose atoms were relaxed likewise, but on a k-mesh and with its symmetry kept. That hardly changed the gap.", "The study in r²SCAN has these doubts. A charge more negative than 0 would be unusual for this defect, and isn't counted. Whether a charge more negative than +1 is stable isn't known, since that turns on an energy that this method can't give. The hybrid started only from its structures, so a level beside a charge of −1 isn't settled here either.", "At each structure's end our DFT code searched for a lower electronic state, with the net spin free. The atoms were held in that search, so it can miss a state that is lower only once they have moved. For the states that count it found none more than 0.03 eV lower.", "With r²SCAN, VASP also relaxed the states that are stable or nearly so in a larger supercell, of 96 atoms whose images lie 13.4 Å apart, and corrected them likewise. That changed their energies by 0.00 eV at +1, −0.03 eV at 0 and +0.01 eV at −1. HSE06 wasn't run in that cell, and its energies at those charges are given the same changes. Any other charge takes the change of the nearest one that was repeated without a trapped carrier. Where its own electron is spread and not trapped, that state takes the change of the one without it.", "As the Fermi level rises through the gap, the defect's charge seems to go from +1 to −1. (+1/−1) isn't settled, and came out 2.83 eV above the valence-band top and 0.21 eV below the conduction-band bottom. It takes more than one electron at once, but there the charge 0 lies 0.06 eV higher, so near that a negative U isn't shown.", "Counting from the valence-band top, the study from r²SCAN's energies, in the same gap, has (+1/−1) at 2.71 eV. Not all of that study's levels are settled.", "At a charge of +1, it has 4 Zn at 2.70 Å, 4 S at 2.79 Å and 2 Se at 2.84 Å. At a charge of −1, it has 4 S at 2.78 to 3.29 Å, 4 Zn at 2.79 to 3.01 Å and 2 Se at 2.80 to 3.08 Å, and one Zn atom has moved 1.6 Å away from it.", "The defect's own relaxation in HSE06 gained 0.00 eV at +1, 0.01 eV at 0, 0.03 eV at −1, 0.02 eV at −2 and 0.03 eV at −3.", "The following capture's numbers are only for information, and aren't settled, since one of its two states isn't counted as stable. At a charge of −1 the defect can capture a hole from the valence-band top, which frees 2.77 eV. The atoms then rearrange, by 23.7 amu^½ Å in mass-weighted distance, and give 0.94 eV to phonons, so the emission peaks at 1.83 eV. Of that relaxation, 0.10 eV is the correction for the cell's size, mostly for the ions' polarisation beyond it. The motion and its forces are only those within the cell. An atom moves by 1.5 Å or more, even to the nearest copy of the final structure. Any error in HSE06's gap passes into these energies. So this capture's relaxation probably includes a step from one well to another, which one pair of parabolas doesn't describe, and no phonon energy, Huang–Rhys factor, barrier or width is given. This capture is at the level (0/−1), 2.77 eV above the valence-band top and 0.26 eV below the conduction-band bottom. That isn't among the levels above, since the state at a charge of 0 misses being stable by 0.06 eV where it comes nearest. In that state, with one unpaired electron and 34% of the atoms' spin on one Zn, it has 3 S at 2.67 to 3.12 Å, 2 Zn at 2.80 to 3.23 Å and 1 Se at 3.01 Å, and one Zn atom has moved 1.9 Å away from it.", "At a charge of −3 at least one starting structure didn't settle, or moved atoms too far out for this cell, and is left out. At a charge of −1 the defect has more electrons than its kind usually holds. The extra electrons may be trapped on the host's atoms beside it, and no run shows whether they would be lower if trapped far away.", "HSE06 often makes so wide a gap too narrow, by a few tenths of an eV or, in the widest, by over 2 eV, so levels may lie further from one edge or both than is given, and one just inside the true gap may be missed.", "Only the nearest neighbours are listed, so longer bonds may be left out."], "on DD-RSH-CAM": ["Our DFT code then relaxed the perfect cell and six of the defect's structures in DD-RSH-CAM, on the same lattice. The perfect cell's atoms hardly moved. The valence-band top and the gap of 3.71 eV are DD-RSH-CAM's by our DFT code for the crystal's own cell, whose atoms were relaxed likewise, but on a k-mesh and with its symmetry kept. That widened the gap by 0.01 eV. DD-RSH-CAM's share of exact exchange falls from 100% at short range to 18% at long range, which is the inverse of the crystal's electronic permittivity, and is half way between at 0.4 Å.", "At each structure's end our DFT code searched for a lower electronic state, with the net spin free. The atoms were held in that search, so it can miss a state that is lower only once they have moved. For the states that count it found none more than 0.03 eV lower.", "With r²SCAN, VASP also relaxed the states that are stable or nearly so in a larger supercell, of 96 atoms whose images lie 13.4 Å apart, and corrected them likewise. That changed their energies by 0.00 eV at +1, −0.03 eV at 0 and +0.01 eV at −1. DD-RSH-CAM wasn't run in that cell, and its energies at those charges are given the same changes. Any other charge takes the change of the nearest one that was repeated without a trapped carrier. Where its own electron is spread and not trapped, that state takes the change of the one without it.", "Its levels in DD-RSH-CAM aren't settled, since not every run finished soundly.", "Counting from the valence-band top, the study from r²SCAN's energies, in HSE06's gap of 3.0 eV, has (+1/−1) at 2.71 eV. That puts (+1/−1) 0.32 eV below HSE06's conduction-band bottom. Not all of that study's levels are settled.", "These further numbers aren't settled. A state at a charge of −2 isn't counted, since in the hybrid even the atoms far from the defect moved a long way. If it is counted, then by DD-RSH-CAM's own states, at +1, 0, −1, −2 and −3, (+1/−1) lies 0.33 eV below the conduction-band bottom, the metastable (+1/0) lies 0.27 eV below the conduction-band bottom and the uncounted state at a charge of −2 misses being stable by 0.92 eV."]}, "run_times": ["HSE06 single point, with a search for lower states, in our DFT code, 2 runs (48 to 49 atoms): 111 to 129 s each on 8 vCPUs (AMD EPYC, Intel Xeon).", "HSE06 relaxation, with a search for lower states, in our DFT code, 8 runs (48 to 49 atoms): 55 to 307 s each on 8 vCPUs (AMD EPYC, Intel Xeon).", "HSE06 band edges of the host in our DFT code (8 atoms): 5 s on 16 vCPUs (AMD EPYC).", "HSE06 relaxation of the host's own cell in our DFT code (8 atoms): 12 s on 8 vCPUs (AMD EPYC).", "HSE06 band edges of the host in our DFT code (8 atoms): 9 s on 8 vCPUs (AMD EPYC).", "DD-RSH-CAM single point, with a search for lower states, in our DFT code (48 atoms): 128 s on 8 vCPUs (AMD EPYC).", "DD-RSH-CAM relaxation, with a search for lower states, in our DFT code, 7 runs (48 to 49 atoms): 63 to 1,388 s each on 8 vCPUs (AMD EPYC, Intel Xeon).", "DD-RSH-CAM band edges of the host in our DFT code (8 atoms): 8 s on 16 vCPUs (AMD EPYC).", "DD-RSH-CAM relaxation of the host's own cell in our DFT code (8 atoms): 11 s on 8 vCPUs (AMD EPYC).", "DD-RSH-CAM band edges of the host in our DFT code (8 atoms): 12 s on 8 vCPUs (AMD EPYC).", "HSE06 single point of a reference in our DFT code (1 atoms): 9 s on 8 vCPUs (AMD EPYC).", "r²SCAN single point, with a search for lower states, in our DFT code, 3 runs (48 to 49 atoms): 29 to 52 s each on 8 vCPUs (AMD EPYC).", "r²SCAN single point of a reference in our DFT code (1 atoms): 3 s on 8 vCPUs (AMD EPYC).", "G₀W₀ of the host in our DFT code (8 atoms): 8 s on 16 vCPUs (AMD EPYC).", "G₀W₀ of a doped supercell in our DFT code, 2 runs (49 atoms): 175 to 297 s each on 16 vCPUs (AMD EPYC, Intel Xeon)."]}